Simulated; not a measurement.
{"formula": "Na2WO4", "space_group": "Fd-3m", "property": "electric field gradients and quadrupole couplings", "method": {"name": "r²SCAN", "program": "dft", "known_error": "In our tests on 74 crystals, 83 quadrupole couplings of various elements lay typically 10% from the measured ones, and within 25% four times in five, though small ones can be far off."}, "notes": ["The gradients are for atoms at rest. Vzz is the tensor's principal value of largest size. A coupling is the size of eQVzz/h, for the isotope's tabulated quadrupole moment Q (Stone, IAEA, INDC(NDS)-0833, 2021).", "Spin–orbit coupling is left out, which can move the gradients at and beside W. In our tests it moved some heavy elements' by next to nothing, and Bi's in Bi₂Se₃ by over half.", "The remaining notes are on the crystal's structure and ground state.", "In a wide-gap oxide of Ti, V, Nb, Ta, Mo or W, the gap in r²SCAN is typically 0 to 15% below the measured edge of absorption, by our tests."], "caution": "The crystal's structure or ground state is in some doubt; see the notes after the results.", "structure": {"origin_choice": 2, "cell": {"a": 9.089}, "sites": [["Na", "16c", 0, 0, 0], ["W", "8b", 0.375, 0.375, 0.375], ["O", "32e", 0.2617, 0.2617, 0.2617]], "relaxed_in": "r²SCAN", "starting_structure": "a measured one from the Crystallography Open Database"}, "values": {"sites": {"Na": {"Vzz_1e21_V_per_m2": 0.97, "asymmetry": 0.0, "Vzz_axis": "along ⟨111⟩", "isotope": "23Na", "quadrupole_coupling_size_MHz": 2.43, "highest_NQR_line_MHz": 1.21}, "W": {"Vzz_1e21_V_per_m2": 0.0}, "O": {"Vzz_1e21_V_per_m2": 2.16, "asymmetry": 0.0, "isotope": "17O", "quadrupole_coupling_size_MHz": 1.34, "highest_NQR_line_MHz": 0.401}}}, "ground_state": {"method": "r²SCAN", "program": "dft", "energy_above_hull_meV_per_atom": 0, "magnetic_order": "none"}, "notes_on_the_results": {"notes": ["Among the atoms of Na, Vzz lies along 4 different directions.", "The remaining notes are on the crystal's structure and ground state.", "Learned potentials relaxed some other structures of this formula and put them higher, and DFT didn't calculate them, so one may still be lower."]}, "run_times": {"this_property": ["r²SCAN single point with electric field gradients (14 atoms, 6×6×6 k-mesh): 6 s on 4 vCPUs (AMD EPYC)."]}}